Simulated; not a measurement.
{"formula": "V5Mo4", "space_group": "I4/mmm", "property": "optical response and colour of a metal", "method": {"name": "r²SCAN", "program": "dft", "known_error": "In our tests on 21 metals, its reflectance near 633 nm missed the measured one by 4 percentage points in the median, but by 19 to 28 in copper, TiN and AuAl₂, and in an earlier test by 38 in VN."}, "notes": ["The spectrum is that of independent particles, without local fields or spin–orbit coupling. The free electrons' damping isn't calculated, but taken as 0.1 eV. The transitions between bands are smeared by 0.1 eV, and their lifetimes, which would smooth peaks and dips, are left out.", "A reflectance is a flat surface's at normal incidence, and the colour is that of its mirror reflection in daylight. They and ε are means over polarisations. The film is free-standing and has that mean ε, and the sunlight is AM1.5G. The sphere is far smaller than the wavelength, and a value for a range is a mean over photon energy.", "The lowest plasmon is taken as the first energy at which ε₁ rises through zero with an ε₂ under 2, or under 5 if that zero is sharp. The strongest peak of energy loss can lie far higher. Over 8 eV ε₁ often grazes zero, so the plasmon can be many eV wide, and another zero could have counted. Its energy hasn't been tested against measurement."], "structure": {"cell": {"a": 9.15, "c": 3.052}, "sites": [["V", "2a", 0, 0, 0], ["V", "8i", 0.335, 0, 0], ["Mo", "8h", 0.3333, 0.3333, 0]], "relaxed_in": "r²SCAN", "starting_structure": "a calculated one from the Alexandria database"}, "values": {"unscreened_plasma_energy_of_free_electrons_eV": 6.67, "least_unscreened_plasma_energy_over_polarisations_eV": 6.36, "polarisation_of_plasmon_and_onset": "along c", "lowest_plasmon_eV": 11.29, "interband_onset_eV": null, "reflectance_percent": {"450 nm": 57, "550 nm": 61, "633 nm": 60, "650 nm": 60}, "permittivity_at_633_nm": {"ε1": -0.55, "ε2": 29}, "interband_ε2": {"0.5 eV": 72, "0.75 eV": 50, "1 eV": 37, "1.25 eV": 32, "1.5 eV": 31, "2 eV": 28, "3 eV": 22, "5 eV": 15}, "plasmonic_quality_−ε1/ε2_at_633_nm": 0.02, "colour_CIELAB": {"L*": 82, "a*": -2, "b*": 2, "C*": 3}, "sunlight_absorbed_by_an_opaque_piece_percent": 33, "daylight_through_a_10_nm_film_percent": 14, "width_of_hyperbolic_range_eV": 0.0, "absorption_of_a_small_sphere_in_water_um2_per_um3": {"400 to 700 nm": 10, "700 to 1350 nm": 3.9}, "mean_interband_ε2_from_800_to_2500_nm": 42}, "ground_state": {"method": "r²SCAN", "program": "dft", "energy_above_hull_meV_per_atom": 15, "magnetic_order": "none"}, "notes_on_the_results": {"notes": ["The free electrons' plasma energy is 6.67 eV (6.4 across c and 7.3 along c). The plasmon is given for light polarised along c, where the crystal conducts best. That polarisation's ε₁ first rises through zero at 1.96 eV, but with an ε₂ of 28 that is too damped to count as a plasmon. The lowest zero that is sharp, or has little loss, is the plasmon at 11.29 eV.", "Up to 8 eV, the mean ε₂ of the transitions between bands has a local peak of 28 at 4.0 eV. For light polarised along c, the ε₂ of the transitions between bands is already over 1 at 0.3 eV, the lowest energy that is looked at, so no onset is given. A clear window, in which it stays under 1 just above the plasmon, is looked for only where the plasmon lies under 5 eV.", "The absorption of a small sphere of it in water has no strong, clear peak between 0.5 and 5 eV, but rises to 26 μm² per μm³ by 5 eV. The sphere's plasmon needs ε₁ near −3.5 and a small ε₂.", "From 2.95 eV to 3.28 eV, ε₁ is negative for one polarisation and positive for another, and that is the widest of several such stretches. But to count as hyperbolic it has to be larger in size than ε₂ in both, and no such range is 0.05 eV wide. Within that stretch it comes nearest at 3.21 eV, where ε is 0.93 + 22i across c and −0.94 + 21i along c."]}, "run_times": {"this_property": ["r²SCAN single point with independent-particle optics (9 atoms, 648 k-points, 85 empty bands): 18 min on 4 vCPUs (AMD EPYC)."]}}